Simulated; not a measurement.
{"formula": "Sc6MnCo5", "space_group": "Immm", "property": "Bader charges", "method": {"name": "r²SCAN, with Bader's analysis of the density", "program": "our DFT code", "known_error": "In our tests on over 100 crystals, our DFT code's and VASP's mean charges of an element differed by 0.01 e in the median, and by about 0.3 e at most, in perchlorates, where our DFT code's match a calculation with all the electrons."}, "notes": ["Sites are numbered by element in the order of the structure's list, and are given only where an element's atoms differ by 0.05 e or more.", "A Bader charge is not an oxidation state: in a salt it's usually smaller, and in an alloy it also counts how the atoms share the space.", "Our own script averages the atoms' charges, and gives any maximum of the density on a bond between two like atoms of a non-metal or metalloid to those atoms.", "Electrons between the atoms, as in an electride, count as an atom's unless the density has a maximum there.", "The remaining notes are on the crystal's structure and ground state.", "r²SCAN puts the magnetic metals Cr, Fe and Co too low in energy beside many of their compounds, so one that has been made can seem unstable, most of all where that element is among its competing phases.", "r²SCAN can give a metal moments that are too large, or that the real one lacks, and can choose the wrong order."], "values": {"mean_charges_e": {"Sc": 1.41, "Mn": -0.87, "Co": -1.52}, "charges_of_unlike_sites_e": {"Co1": -1.55, "Co2": -1.53, "Co3": -1.49}, "mean_basin_volumes_Å3": {"Sc": 11.0, "Mn": 20.6, "Co": 21.2}}, "structure": {"cell": {"a": 4.488, "b": 6.379, "c": 13.483}, "sites": [["Sc", "4g", 0, 0.2623, 0], ["Sc", "8l", 0, 0.2441, 0.3288], ["Mn", "2b", 0, 0.5, 0.5], ["Co", "2c", 0.5, 0.5, 0], ["Co", "4i", 0, 0, 0.1602], ["Co", "4j", 0.5, 0, 0.3326]], "relaxed_in": "r²SCAN", "starting_structure": "a calculated one from the Alexandria database"}, "ground_state": {"method": "r²SCAN", "program": "our DFT code", "energy_above_hull_meV_per_atom": 13, "magnetic_order": "ferromagnetic"}, "run_times": {"this_property": ["Our DFT code, r²SCAN single point with Bader charges (12 atoms, 576 k-points, spin-polarised): 78 s on 16 vCPUs (Intel Xeon)."]}}